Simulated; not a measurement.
{"material": "amorphous Si₅₁B₃₂Ge₁₇ oxide", "nominal_atomic_percent": {"B": 11.27, "Ge": 5.99, "O": 64.79, "Si": 17.96}, "how_its_cells_were_made": "The learned potential PET-MAD-S 1.6 cooled 6 melts of about 100 atoms (starting temperature 4100 to 4500 K) at 110 to 120 K/ps, with its pressure corrected to DFT's, to 45% of their starting temperature, and then to 300 K in a few ps. VASP, in r²SCAN+rVV10 without spin, then relaxed each glass's atoms and volume at 0 K. Springs kept the hot anions from pairing. So fast a quench leaves more disorder than a real glass has, and the composition may really crystallise or unmix.", "caution": "Some of these results are doubtful; see the notes after them.", "cell": "Number 5 of 6. One cell's values scatter about the glass's.", "atoms_in_the_cell": {"B": 10, "Ge": 6, "O": 63, "Si": 18}, "structure": {"method": "A learned potential's quench, last relaxed in r²SCAN+rVV10 by our DFT code.", "cubic_cell_side_angstrom": 11.437, "positions_angstrom": {"B": [[5.16, 2.15, 5.03], [4.32, 5.24, 11.36], [9.46, 8.39, 2.77], [0.04, 3.74, 4.7], [2.34, 5.83, 1.38], [1.2, 8.1, 1.67], [4.02, 4.11, 6.04], [1.31, 10.29, 6.05], [9.84, 4.12, 11.4], [9.98, 4.94, 6.35]], "Ge": [[10.79, 9.14, 11.2], [5.32, 3.1, 2.65], [1.75, 1.5, 5.45], [7.04, 4.62, 0.83], [8.81, 7.91, 9.12], [4.44, 2.0, 7.54]], "O": [[5.46, 7.51, 3.19], [8.8, 8.96, 1.8], [2.25, 7.61, 9.84], [9.42, 1.45, 10.31], [10.19, 7.89, 3.61], [2.48, 1.46, 3.86], [5.96, 2.58, 8.43], [10.48, 0.01, 8.19], [7.19, 6.01, 1.9], [5.78, 1.91, 3.84], [0.37, 3.86, 3.38], [8.53, 4.54, 11.42], [9.33, 8.41, 10.72], [2.33, 9.85, 11.26], [2.83, 9.95, 8.69], [3.95, 5.44, 5.71], [1.42, 4.85, 1.2], [4.1, 9.27, 1.73], [5.63, 4.9, 11.27], [3.66, 5.66, 1.05], [8.85, 5.75, 6.37], [3.91, 3.71, 7.32], [6.22, 6.16, 6.9], [4.21, 0.78, 8.79], [1.25, 2.24, 1.58], [7.1, 8.07, 9.06], [10.44, 10.79, 0.13], [4.27, 3.24, 5.0], [4.71, 10.28, 6.95], [6.51, 9.86, 2.55], [3.83, 2.61, 1.87], [8.42, 10.88, 9.61], [4.83, 7.63, 10.32], [10.48, 4.48, 7.54], [7.96, 11.23, 0.79], [9.69, 8.88, 7.97], [5.41, 1.43, 6.13], [6.73, 8.98, 0.09], [9.42, 6.33, 9.07], [3.61, 5.34, 10.18], [3.88, 6.8, 7.99], [10.45, 4.2, 10.18], [0.19, 7.98, 0.72], [5.37, 10.03, 9.5], [4.63, 9.88, 4.25], [10.52, 4.61, 5.15], [4.5, 7.94, 5.82], [0.79, 0.01, 5.57], [2.48, 9.73, 5.65], [8.17, 4.01, 8.75], [10.5, 3.69, 1.08], [7.22, 3.73, 6.34], [6.72, 3.08, 1.59], [1.49, 9.34, 2.18], [0.58, 9.57, 6.98], [0.61, 2.83, 5.54], [7.04, 5.75, 4.5], [2.81, 1.37, 6.77], [1.99, 7.04, 1.94], [5.14, 4.81, 3.02], [8.38, 1.64, 7.75], [0.35, 9.43, 9.58], [2.86, 0.18, 1.64]], "Si": [[2.04, 9.2, 9.83], [3.65, 6.81, 9.55], [6.17, 6.04, 3.17], [4.06, 9.48, 5.7], [10.93, 9.89, 8.08], [7.33, 5.34, 6.02], [2.59, 1.64, 2.27], [4.66, 6.57, 6.62], [7.36, 2.97, 7.81], [7.45, 9.76, 1.28], [9.14, 0.73, 8.81], [4.3, 10.66, 8.46], [9.6, 4.74, 8.89], [0.51, 3.67, 1.8], [6.02, 8.69, 10.1], [2.73, 10.06, 1.4], [9.03, 0.04, 11.05], [5.15, 9.08, 2.95]]}}, "density": {"method": "The volume that VASP's r²SCAN+rVV10 gave after the learned potential's quench.", "known_error": "It was 4% from the measured density (root mean square) in 45 oxide glasses and dense films.", "caution": "Some of these results are doubtful; see the notes after them.", "g_per_cm3": 2.28, "notes_on_the_results": {"caution": ["In this cell, 9.4% of the volume lies over 2.2 Å from any atom, where another cell of this glass has 3%. Such holes can put the density, the conductivity and the dielectric constants far under a dense film's."]}}, "thermal_conductivity": {"method": "Calculated by the harmonic theory of Allen and Feldman, in r²SCAN+rVV10 without spin, by our plane-wave PAW DFT code. That relaxed the cell's atoms again at its volume, to 0.003 eV/Å, and found its force constants by perturbation theory, at 500 eV and Γ. They were interpolated to 4×4×4 wavevectors, with the long-ranged forces of the Born charges. A mode's diffusivity sums its couplings to the others by the heat flux, and we gave that sum's delta function a Gaussian's standard deviation of 1.6 meV, which is four spacings of the lower half of the modes. The modes have Bose–Einstein statistics, and the structure is frozen at every temperature. Anharmonicity, the long free paths of sound waves, any electrons' heat and a film's interfaces are left out.", "known_error": "It usually reads low, and it failed its check on films. For about 55 bulk oxide glasses at room temperature, it gave a median 0.8 of the measured value, and 0.65 to 1.1 for eight in ten. About a quarter of those were measured as diffusivities, which we multiplied by our own heat capacities. For 19 oxide and nitride films the median was 0.8 too, but that range was 0.5 to 1.6, and it predicted the changes between one laboratory's films no better than assuming none. In–Zn and In–Ga–Zn oxides read 0.45 to 0.75, and no oxide of Hf or Zr could be checked. Other temperatures are nearly unchecked, and the cold values can be much lower still, as Si₃N₄'s was at 100 K.", "at_300_k_w_per_m_k": 0.63, "along_x_y_and_z_at_300_k_w_per_m_k": [0.57, 0.672, 0.649], "by_temperature_w_per_m_k": {"100 K": 0.353, "150 K": 0.465, "200 K": 0.539, "250 K": 0.591, "300 K": 0.63, "400 K": 0.685, "500 K": 0.721, "600 K": 0.746}}, "dielectric_response": {"method": "Perturbation theory in r²SCAN+rVV10 by our DFT code, on a shifted 2×2×2 mesh, with the ions' part from the harmonic modes at Γ. One soft mode can dominate that part in a cell.", "known_error": "These weren't themselves checked against measurements. In 356 oxide cells both constants were a median 2% above those of a method in VASP, whose static constant erred by about 25% against measured oxides. That one was 1.6 to 1.8 times too high for five of nine films with much La or Zr, and only 0.4 to 0.6 of the four highest measured constants, those of Nb₂O₅, SrTa₂O₆, LaLuO₃ and a bismuth borate.", "electronic_dielectric_constant": 2.14, "static_dielectric_constant": 3.98, "mean_born_charges_e": {"B": 2.12, "Ge": 3.16, "O": -1.56, "Si": 3.21}}, "notes_on_the_results": {"caution": ["In this cell, as last relaxed in r²SCAN+rVV10 by our DFT code, boron has only two neighbours within 2 Å at 1 of 10 sites. The learned potential's fast quench often leaves such atoms, which a real glass needn't have. In r²SCAN+rVV10, cells with them typically have a harmonic mode at 1,800 to 2,100 cm⁻¹, which cells without them lack."]}, "run_times": ["r²SCAN+rVV10 relaxation, perturbation theory with a field and Allen–Feldman sums in our DFT code (97 atoms): 422 s on 16 vCPUs (AMD EPYC)."]}